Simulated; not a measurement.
{"formula": "La2YRu", "space_group": "Pnma", "property": "Mössbauer parameters", "of": {"nucleus": "99Ru"}, "method": {"name": "r²SCAN", "program": "dft", "known_error": "In our tests its isomer shifts missed 11 measured ones by 0.06 mm/s on average, of a range of 1.9."}, "notes": ["The parameters are for atoms at rest. Velocities are for the γ ray of 89.4 keV. The coupling is eQVzz, for the excited level's tabulated quadrupole moment Q of +231 mb (Stone, IAEA, INDC(NDS)-0833, 2021).", "The isomer shift is against Ru metal, from the density at the nucleus by a straight line that is fitted to the measured shifts of 11 sites. Four of those are complex ions, which we calculated in salts of our own choice. We haven't compared this nucleus's calculated couplings with measured ones."], "structure": {"cell": {"a": 7.331, "b": 10.037, "c": 6.415}, "sites": [["La", "8d", 0.172, 0.0705, 0.1715], ["Y", "4c", 0.0515, 0.25, 0.6522], ["Ru", "4c", 0.396, 0.25, 0.441]], "relaxed_in": "r²SCAN", "starting_structure": "a calculated one from the Alexandria database"}, "values": {"sites": {"Ru": {"isomer_shift_mm_per_s": 0.21, "quadrupole_coupling_mm_per_s": 0.44, "Vzz_1e21_V_per_m2": 5.68, "asymmetry": 0.6, "Vzz_axis": "at 47° to its shortest bond (to La)"}}}, "ground_state": {"method": "r²SCAN", "program": "dft", "energy_above_hull_meV_per_atom": 50, "magnetic_order": "none"}, "notes_on_the_results": {"notes": ["By Löwdin's projections, Ru's d orbitals hold 7.55 electrons, and dxy + dx²−y² − (dxz + dyz)/2 − dz² is −0.01, with z along the axis of Vzz. These counts move charge from anions to cations, so they compare only between sites with like neighbours, and to about 0.03 electron. A positive imbalance makes Vzz more positive, but uneven p orbitals, which aren't counted, often outweigh it."]}, "run_times": {"this_property": ["r²SCAN single point with electric field gradients, 2 runs (16 atoms): 20 s (200 k-points) and 33 s (400 k-points) on 16 vCPUs (Intel Xeon).", "r²SCAN single point (16 atoms, 200 k-points): 42 s on 16 vCPUs (Intel Xeon).", "Together these used 25 vCPU-minutes."]}}